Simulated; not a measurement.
{"formula": "La2Mg5Ag5", "space_group": "Pmmm", "property": "orbital make-up of the electronic states", "method": {"name": "r²SCAN, with Löwdin's projections of the states", "program": "our DFT code", "known_error": "In our tests on 61 crystals, our DFT code and VASP agreed within 0.05 eV on a centre and 1 point on a share nine times in ten, but another choice of orbitals often changes a share by 10 to 60% of itself, and typically moves a centre by 0.1 eV, or by 0.3 for an early metal's d and 0.7 for a metal's p."}, "notes": ["Our DFT code projects the states on free atoms' orbitals, made orthogonal by Löwdin's method, and our own script averages over energy, so counts and shares are approximate.", "A shell's centre is the mean energy of the middle 80% of its filled states, over all its element's atoms, and its marks are the means around their 10% and 90% points. Its count includes its share of the bonds, so a formally empty shell has one too.", "Energies are from the Fermi level, and states are counted down to −12 eV, or −17 for La 5d. A shell may have gaps between its marks, so its centre is a mean and needn't be a level. Weight in a distant band can pull a mark far out, and the centre too.", "Densities of states are of both spins, and are converged to about 5%, except beside narrow peaks and in dips. Those at the Fermi level are averaged over about 0.1 eV, so beside a steep edge they take in its tail.", "The d shell of La is wide enough to take in part of the neighbours' states, so its weight in the filled states and at the Fermi level can be too high.", "The f shell of La is empty in the free atom, so its count is mixed in from other states, and its weight in the filled states and at the Fermi level depends much on the projection."], "caution": "Some of these results are doubtful; see the notes after them.", "structure": {"cell": {"a": 4.696, "b": 5.838, "c": 9.886}, "sites": [["La", "1a", 0, 0, 0], ["La", "1g", 0, 0.5, 0.5], ["Mg", "1d", 0.5, 0, 0.5], ["Mg", "4v", 0.5, 0.2509, 0.2399], ["Ag", "1f", 0.5, 0.5, 0], ["Ag", "2q", 0, 0, 0.3324], ["Ag", "2r", 0, 0.5, 0.1663]], "relaxed_in": "r²SCAN", "starting_structure": "a calculated one from the Alexandria database"}, "values": {"filled_shells": {"La 5d": {"electrons_per_atom": 2.7, "centre_eV": -1.51, "lower_mark_eV": -5.0, "upper_mark_eV": -0.2}, "La 4f": {"electrons_per_atom": 0.1, "centre_eV": -1.58, "lower_mark_eV": -5.2, "upper_mark_eV": -0.1}, "Ag 4d": {"electrons_per_atom": 9.8, "centre_eV": -5.14, "lower_mark_eV": -5.8, "upper_mark_eV": -4.4}}, "states_at_the_fermi_level_per_eV_per_atom": 0.64, "mean_states_per_eV_per_atom_in_ranges_from_the_fermi_level": {"−1.5 to 0 eV": 0.48, "−0.3 to 0 eV": 0.6, "0 to 0.3 eV": 0.6, "0 to 1.5 eV": 0.49}, "shares_at_the_fermi_level_percent": {"La 5d": 44, "La 4f": 4, "Ag 4d": 3, "the rest": 50}, "states_at_the_fermi_level_per_eV_per_atom_of_its_element": {"La 5d": 1.7, "La 4f": 0.14, "Ag 4d": 0.04}}, "ground_state": {"method": "r²SCAN", "program": "our DFT code", "energy_above_hull_meV_per_atom": 7, "magnetic_order": "none"}, "notes_on_the_results": {"notes": ["Within 1.5 eV of the Fermi level the density of states, per eV and atom and averaged over about 0.1 eV, is highest (0.89) at the upper end of that range. Within 1.5 eV of the Fermi level it is lowest (0.37) at −1.25 eV.", "The rest of the states lies in shells that aren't named, such as most elements' outer s, or in no orbital, as between the atoms. At the Fermi level it is so large that the named shells are a poor description. Most metals' empty p shells aren't projected on, so their neighbours' counts and shares take in part of that weight."]}, "run_times": {"this_property": ["Our DFT code, r²SCAN single point with density of states (12 atoms, 192 k-points, 1,078-point k-mesh for the density of states): 40 s on 16 vCPUs (AMD EPYC)."]}}